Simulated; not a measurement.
{"formula": "SrCa2RhIn", "space_group": "P4/mmm", "property": "orbital make-up of the electronic states", "method": {"name": "r²SCAN, with Löwdin's projections of the states", "program": "our DFT code", "known_error": "In our tests on 61 crystals, our DFT code and VASP agreed within 0.05 eV on a centre and 1 point on a share nine times in ten, but another choice of orbitals often changes a share by 10 to 60% of itself, and typically moves a centre by 0.1 eV, or by 0.3 for an early metal's d and 0.7 for a metal's p."}, "notes": ["Our DFT code projects the states on free atoms' orbitals, made orthogonal by Löwdin's method, and our own script averages over energy, so counts and shares are approximate.", "A shell's centre is the mean energy of the middle 80% of its filled states, over all its element's atoms, and its marks are the means around their 10% and 90% points. Its count includes its share of the bonds, so a formally empty shell has one too.", "Energies are from the Fermi level, and states are counted down to −12 eV, or −17 for In 5s and In 5p. A shell may have gaps between its marks, so its centre is a mean and needn't be a level. Weight in a distant band can pull a mark far out, and the centre too.", "Densities of states are of both spins, and are converged to about 5%, except beside narrow peaks and in dips. Those at the Fermi level are averaged over about 0.1 eV, so beside a steep edge they take in its tail.", "The rest of the states lies in shells that aren't named, such as most elements' outer s, or in no orbital, as between the atoms. Most metals' empty p shells aren't projected on, so their neighbours' counts and shares take in part of that weight.", "The empty d shells of Sr and Ca are projected on for the shares, and not for the counts.", "The d shells of Sr and Ca are wide enough to take in part of the neighbours' states, so their weight at the Fermi level can be too high.", "These states are calculated without spin–orbit coupling, which would split In 5p.", "The remaining notes are on the crystal's structure and ground state.", "r²SCAN can give a metal moments that are too large, or that the real one lacks, and can choose the wrong order."], "values": {"filled_shells": {"Rh 4d": {"electrons_per_atom": 8.9, "centre_eV": -2.09, "lower_mark_eV": -2.6, "upper_mark_eV": -1.3}, "In 5s": {"electrons_per_atom": 1.5, "centre_eV": -5.34, "lower_mark_eV": -6.0, "upper_mark_eV": -2.7}, "In 5p": {"electrons_per_atom": 3.0, "centre_eV": -1.54, "lower_mark_eV": -2.8, "upper_mark_eV": -0.3}}, "states_at_the_fermi_level_per_eV_per_atom": 0.5, "mean_states_per_eV_per_atom_in_ranges_from_the_fermi_level": {"−1.5 to 0 eV": 0.62, "−0.3 to 0 eV": 0.56, "0 to 0.3 eV": 0.42, "0 to 1.5 eV": 0.59}, "shares_at_the_fermi_level_percent": {"In 5p": 27, "Sr 4d": 21, "Ca 3d": 16, "Rh 4d": 16, "In 5s": 1, "the rest": 19}, "states_at_the_fermi_level_per_eV_per_atom_of_its_element": {"Sr 4d": 0.52, "Ca 3d": 0.21, "Rh 4d": 0.41, "In 5s": 0.02, "In 5p": 0.68}}, "structure": {"cell": {"a": 5.411, "c": 5.356}, "sites": [["Sr", "1a", 0, 0, 0], ["Ca", "2e", 0, 0.5, 0.5], ["Rh", "1d", 0.5, 0.5, 0.5], ["In", "1c", 0.5, 0.5, 0]], "relaxed_in": "r²SCAN", "starting_structure": "a calculated one from the Alexandria database"}, "ground_state": {"method": "r²SCAN", "program": "our DFT code", "energy_above_hull_meV_per_atom": 91, "magnetic_order": "ferromagnetic"}, "notes_on_the_results": {"notes": ["Within 1.5 eV of the Fermi level the density of states, per eV and atom and averaged over about 0.1 eV, is highest (1.08) at the upper end of that range. Within 1.5 eV of the Fermi level it is lowest (0.40) at +0.20 eV."]}, "run_times": {"this_property": ["Our DFT code, r²SCAN single point with density of states, 4 runs (5 atoms, 7×7×7 k-mesh, 12×12×12 k-mesh for the density of states, spin-polarised): 20 to 29 s each on 16 vCPUs (AMD EPYC), summing to 99 s.", "Of these, the runs added for the analysis of the shells (methods run: r²SCAN) used 13 vCPU-minutes.", "Of these, the runs added for the analysis of the Fermi level (methods run: r²SCAN) used 13 vCPU-minutes.", "A calculation may also rest on runs that weren't added for it."]}}